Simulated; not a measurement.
{"formula": "V2RhPd", "space_group": "P4/mmm", "property": "magnetic ordering temperature, exchange couplings and magnons", "method": {"name": "r²SCAN linear response, with a classical Monte Carlo", "program": "The DFT code and UppASD 6.0.2"}, "notes": ["The spins are turned slightly, with all the electrons free to relax, and the energy is mapped on E = −Σ J e·e over pairs of unit vectors, so a positive J favours parallel spins.", "The model leaves out anisotropy, which can hold a collinear order against a small gain.", "The Curie–Weiss temperature is much rougher than an ordering temperature, and can have the wrong sign where couplings compete.", "A coupling's neighbours are the number of such pairs that an atom of its first site has, on average.", "The remaining notes are on the crystal's structure and ground state.", "r²SCAN can give a metal moments that are too large, or that the real one lacks, and can choose the wrong order."], "caution": "Some of these results are doubtful; see the notes after them.", "structure": {"cell": {"a": 3.827, "c": 3.761}, "sites": [["V", "2e", 0, 0.5, 0.5], ["Rh", "1a", 0, 0, 0], ["Pd", "1c", 0.5, 0.5, 0]], "relaxed_in": "r²SCAN", "starting_structure": "a calculated one from the Alexandria database"}, "values": {"neel_temperature_K": null, "mean_field_temperature_K": null, "curie_weiss_temperature_K": -358, "model_keeps_the_order": false, "magnon_bandwidth_meV": null, "mean_spins_with_what_they_induce_μB": {"V": 0.92}, "chief_couplings": [{"pair": "V–V", "distance_Å": 2.71, "neighbours": 4, "spins": "opposed", "J_meV": -15.3}, {"pair": "V–V", "distance_Å": 3.76, "neighbours": 2, "spins": "parallel", "J_meV": -1.2}, {"pair": "V–V", "distance_Å": 3.83, "neighbours": 4, "spins": "parallel", "J_meV": -5.1}, {"pair": "V–V", "distance_Å": 4.63, "neighbours": 8, "spins": "opposed", "J_meV": -2.2}, {"pair": "V–V", "distance_Å": 5.37, "neighbours": 4, "spins": "parallel", "J_meV": 2.6}, {"pair": "V–V", "distance_Å": 5.37, "neighbours": 4, "spins": "parallel", "J_meV": 1.3}, {"pair": "V–V", "distance_Å": 5.41, "neighbours": 4, "spins": "parallel", "J_meV": -3.1}, {"pair": "V–V", "distance_Å": 6.05, "neighbours": 8, "spins": "opposed", "J_meV": -1.5}, {"pair": "V–V", "distance_Å": 7.52, "neighbours": 2, "spins": "parallel", "J_meV": -2.0}]}, "ground_state": {"method": "r²SCAN", "program": "dft", "energy_above_hull_meV_per_atom": 70, "magnetic_order": "antiferromagnetic"}, "notes_on_the_results": {"notes": ["The state that began with all its spins parallel has lost its moments, and lies 21 meV per spin above this order in r²SCAN, which is far less than parallel spins do in the model. So its spins don't follow the model, and none of these values can be relied on.", "In this calculation it is a metal.", "All of one atom's couplings add up to: V +50.7 meV. In such a sum each counts as positive where it favours this order. The model fades them out between 12 and 24 Å, and each sum is of the faded ones, though the chief couplings are given whole. Couplings that aren't listed change these sums markedly. In the model, parallel spins lie 72 meV per spin above this order, with the structure held.", "Cooled in UppASD, the model ends in a spiral or canted state, 2.2 meV per spin below this order. That gain is 8.0% of the cooled state's energy. In that state the V–V pairs at 2.71 Å that are opposed in this order have a mean cosine of −0.77, and the V–V pairs at 8.12 Å that are opposed in this order have a mean cosine of +0.50.", "In a classical Monte Carlo (UppASD) the cooled state orders at 120 K, against 213 K in mean field. Since that state isn't the collinear order that was calculated, neither of its temperatures is given as a value. Couplings from small turns may not hold so far from the calculated order, so they suggest only that turning some spins would lower it. Moments this small change their size as they turn, which the model leaves out, so the temperatures may be wrong by a factor of two or more.", "The response is on a k-mesh of 1,458 points, with a smearing of 0.1 eV.", "A metal's distant couplings converge slowly. In our test on 142 metals of up to 16 atoms, by the force theorem, a k-mesh 1.5 times as fine, with the couplings faded out by 36 Å, changed the mean-field temperature by a median 1%. It changed those stiffnesses and magnon speeds that we would give as values by a median 3%, and one in ten by over 14%, and it reversed the order's stability against small turns in 9 of the metals."]}, "run_times": {"this_property": ["r²SCAN single point (4 atoms, 250 k-points, spin-polarised, light settings): 11 s on 4 vCPUs (Intel Xeon).", "r²SCAN single point with exchange couplings (4 atoms, 1,458 k-points, spin-polarised): 6.5 min on 4 vCPUs (Intel Xeon).", "UppASD, classical Heisenberg Monte Carlo temperature scan with the model's ground state (2 spins and 2,092 couplings per cell, supercells of some thousands of spins): 13 min on 4 vCPUs (AMD EPYC).", "Together these used 79 vCPU-minutes."]}}